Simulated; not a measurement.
{"formula": "K2PbP4O12", "space_group": "I-4", "property": "band gap under pressure", "method": {"name": "r²SCAN, from cells of slightly less and more volume with the shape and atoms relaxed, at 0 K", "program": "dft", "known_error": "In our tests of r²SCAN on nine mostly stiff crystals without moments, the gap's dE/d ln V was on average 1.0 eV from the measured one and its dE/dP 7 meV per GPa, though a soft crystal's error per GPa can be many times that."}, "notes": ["The slopes leave out spin–orbit coupling, which can change them.", "The remaining notes are on the crystal's structure and ground state.", "The gap in r²SCAN is typically 20 to 30% too narrow, by our tests.", "With spin–orbit coupling a gap in r²SCAN is usually too narrow, so it needn't be nearer the real one than the gap without."], "caution": "Some of these results are doubtful; see the notes after them.", "values": {"gap_slope_with_pressure_meV_per_GPa": 7.2, "gap_slope_with_log_volume_eV": -0.21, "least_direct_gap_slope_with_log_volume_eV": -0.86, "hydrostatic_bulk_modulus_GPa": 28.7}, "structure": {"cell": {"a": 7.423, "c": 10.276}, "sites": [["K", "4e", 0, 0, 0.1729], ["Pb", "2c", 0, 0.5, 0.25], ["P", "8g", 0.1577, 0.2214, 0.5351], ["O", "8g", 0.0557, 0.8019, 0.562], ["O", "8g", 0.1105, 0.6959, 0.0381], ["O", "8g", 0.1919, 0.7578, 0.3348]], "relaxed_in": "r²SCAN", "starting_structure": "a calculated one from the Materials Cloud three-dimensional crystals database, as copied in the data set Massive Atomic Diversity"}, "ground_state": {"method": "r²SCAN", "program": "dft", "energy_above_hull_meV_per_atom": 0, "band_gap_eV": 5.82, "band_gap_with_spin_orbit_eV": 4.8, "magnetic_order": "none"}, "notes_on_the_results": {"notes": ["With 2% less and more volume (steps of 0.02 in ln V), and the shape and atoms relaxed, the pressure changes by +0.61 and −0.54 GPa, which is a bulk modulus of 28.7 GPa. Each 1% of volume changes a by 0.35% and c by 0.30%.", "The r²SCAN gap changes by +4 meV when squeezed and by −4 meV when stretched, so dE/d ln V is −0.21 eV and dE/dP is 7.2 meV per GPa.", "The least direct gap changes by +17 meV when squeezed and by −18 meV when stretched, so its dE/d ln V is −0.86 eV and its dE/dP is 29.9 meV per GPa.", "A slope of under 1 eV in the volume is within the method's error, so even its sign is unsure.", "The remaining notes are on the crystal's structure and ground state.", "Learned potentials relaxed some other structures of this formula and put them higher, and DFT didn't calculate them, so one may still be lower."]}, "run_times": {"this_property": ["r²SCAN relaxation in a fixed cell, 5 runs (19 atoms, 5×5×5 k-mesh): from 7 s (2 steps) to 23 s (6 steps) on 16 vCPUs (AMD EPYC), summing to 78 s.", "r²SCAN single point with band energies, 3 runs (19 atoms, bands at 17 k-points): from 16 s (3×3×3 k-mesh) to 19 s (45 k-points) on 4 vCPUs (AMD EPYC), summing to 53 s.", "Together these used 24 vCPU-minutes."]}}